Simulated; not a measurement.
{"formula": "MgIrGe", "space_group": "P4/nmm", "property": "electric field gradients and quadrupole couplings", "method": {"name": "r²SCAN", "program": "dft", "known_error": "These runs use's own PAW data, which differ from the ground state's."}, "notes": ["The gradients are for atoms at rest. Vzz is the tensor's principal value of largest size. A coupling is the size of eQVzz/h, for the isotope's tabulated quadrupole moment Q (Stone, IAEA, INDC(NDS)-0833, 2021).", "Spin–orbit coupling is left out, which can move the gradients at and beside Ir. In our tests it moved some heavy elements' by next to nothing, and Bi's in Bi₂Se₃ by over half."], "caution": "Some of these results are doubtful; see the notes after them.", "structure": {"origin_choice": 2, "cell": {"a": 4.1, "c": 6.115}, "sites": [["Mg", "2c", 0.25, 0.25, 0.3104], ["Ir", "2a", 0.75, 0.25, 0], ["Ge", "2c", 0.25, 0.25, 0.7577]], "relaxed_in": "r²SCAN", "starting_structure": "a calculated one from the Alexandria database"}, "values": {"sites": {"Mg": {"Vzz_1e21_V_per_m2": -1.51, "asymmetry": 0.0, "isotope": "25Mg", "quadrupole_coupling_size_MHz": 7.26, "highest_NQR_line_MHz": 2.18}, "Ir": {"Vzz_1e21_V_per_m2": 5.65, "asymmetry": 0.0, "Vzz_axis": "along c", "isotope": "191Ir", "quadrupole_coupling_size_MHz": 111, "highest_NQR_line_MHz": 55.7}, "Ge": {"Vzz_1e21_V_per_m2": -6.8, "asymmetry": 0.0, "isotope": "73Ge", "quadrupole_coupling_size_MHz": 32.2, "highest_NQR_line_MHz": 5.37}}}, "ground_state": {"method": "r²SCAN", "program": "dft", "energy_above_hull_meV_per_atom": 60, "magnetic_order": "none"}, "notes_on_the_results": {"notes": ["By Löwdin's projections in the DFT code, Ir's d orbitals hold 8.25 electrons, and dxy + dx²−y² − (dxz + dyz)/2 − dz² is −0.17, with z along the axis of Vzz. These counts move charge from anions to cations, so they compare only between sites with like neighbours, and to about 0.03 electron. A positive imbalance makes Vzz more positive, but uneven p orbitals, which aren't counted, often outweigh it.", "The gradient at Ir is less sure than the known error says.", "At Mg and Ge, a coarser mesh of k-points may change the gradient by up to a quarter, or by 0.04 × 10²¹ V/m² where it is small.", "The remaining notes are on the crystal's structure and ground state.", "The crystal lies 60 meV per atom above another structure of this formula, one from OQMD in space group Pnma."]}, "run_times": {"this_property": ["r²SCAN single point with electric field gradients (6 atoms, 3,872 k-points): 21 s on 4 vCPUs (Intel Xeon).", "r²SCAN single point with electric field gradients on a coarser k-mesh as a check (6 atoms, 1,694 k-points): 21 s on 4 vCPUs (Intel Xeon).", "r²SCAN single point (6 atoms, 864 k-points): 16 s on 4 vCPUs (Intel Xeon).", "Together these used 3.9 vCPU-minutes."]}}